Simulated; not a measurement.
{"material": "amorphous Ta₀.₈Y₀.₂O₂.₃ on monolayer WS₂", "family": "amorphous insulators on monolayer channels", "design": {"channel": "WS2", "host": "Ta", "guest": "Y", "share": 0.2, "nitrogen": 0}, "what": "one periodic stack of amorphous Ta₀.₈Y₀.₂O₂.₃ and monolayer WS₂, with two interfaces", "formula": "Ta27W12Y7H8O82S24", "method": "A stack is periodic, with one perfect trigonal prismatic sheet of 12 formula units between the two faces of a film of the insulator. The film was melted and quenched alone by the learned potential PET-MAD, with every mass set to 25 u, and four hydrogens on each face, which extra anions balance (two H₂O in an oxide). Restraints kept it within 21 Å, the anions apart, and each hydrogen on an anion near its face. That potential, with D3's dispersion, laid the sheet on the film and set the stack's height. Then r²SCAN+rVV10 relaxed its atoms for up to about eight steps at Γ, and r²SCAN at one other k-point lined up the sheet and the film's middle by the potentials at their atoms. The insulator's edges are medians over 6 cells of the glass alone, which PET-MAD quenched and r²SCAN relaxed. They are from PBE0 with 1/ε∞ of exact exchange, in one snapshot of PET-MAD's zero-point and 300 K vibrations. The sheet is cut from the 2H crystal, as r²SCAN+rVV10 relaxes that. Its edges are the free sheet's in HSE06, each moved as spin–orbit coupling moves r²SCAN's. The code is our DFT code, but for the crystal, the spin–orbit shifts and the glass's ε∞, which are VASP's.", "check_against_measurements": {"summary": "This method failed its check, against 20 barriers for holes by photoemission on MoS₂ and WS₂ of one or more layers. A change of insulator was 1.31 eV off (root mean square), where 0.5 was allowed and predicting no change gives 1.28. The values were 1.0 eV off, and the worst, one each of TiO₂ and ZnO, 2.5 eV. Three changes of channel on silica were 0.95 eV off, against 0.57. Six conduction edges by internal photoemission were from 0.4 eV too low to 1.4 eV too high. These figures are from before hydrogen was tethered to the anions in the melt. The channel's gap, which the barrier for electrons subtracts, is unchecked, as are the density, the permittivity and the bonds.", "properties": {}}, "caveats": ["The barriers rest on the dipoles of the film's faces, which the potential and the assumed amount of hydrogen set, and the standard errors leave that out. The potential feels no long-range field, and nothing keeps a film unpolarised. So a stack's barriers are for the film's middle, between faces whose own can differ by 2 eV. An insulator that is grown on a sheet may meet it quite differently, and its screening of the sheet's gap isn't included.", "A stack has a gap if r²SCAN gives it over 0.3 eV at its one k-point. The others are averaged in, and the mean is unsound if they are the majority.", "By our own rule, a cell is partly crystallised if its cations' strongest Bragg peak is over half a perfect crystal's. Glassy ones have 0.15 to 0.4 of it, and some lie between.", "The hybrid's gaps of these glasses can miss those of real films by about 2 eV either way. Silica's is 9.9 eV against a measured 8.9 (Afanas'ev and Stesmans, 2000).", "The quick quench leaves defects in some films, such as molecules of water, or silicon with under four anions."], "this_stack": {"electron_barrier_ev": 0.492, "hole_barrier_ev": 2.988, "r2scan_gap_at_one_k_point_ev": 1.968}, "mean_of_all_stacks": {"electron_barrier_ev": 1.006, "hole_barrier_ev": 2.474, "percent_with_a_gap": 100.0}, "partly_crystallised": false, "strongest_bragg_peak_of_the_cations": 0.409, "closest_pair_across_without_hydrogen": {"atoms": "S–O", "angstrom": 2.89}, "hydrogens_on_no_anion": 0, "oxygens_with_two_or_more_hydrogens": 0, "quench_ps": 14.7, "structure_from_learned_potential": {"lattice_angstrom": [[10.97, 0.0, 0.0], [-5.485, 9.5, 0.0], [0.0, 0.0, 27.04]], "sites_fractional": [["W", 0.1469, 0.6487, 0.0497], ["S", 0.8132, 0.3155, 0.9918], ["S", 0.8137, 0.3155, 0.1073], ["W", 0.3132, 0.9816, 0.0499], ["S", 0.9802, 0.648, 0.9917], ["S", 0.9802, 0.6487, 0.1073], ["W", 0.1467, 0.1481, 0.0499], ["S", 0.8134, 0.8149, 0.9915], ["S", 0.8141, 0.8164, 0.1071], ["W", 0.3139, 0.4824, 0.0505], ["S", 0.9805, 0.1492, 0.992], ["S", 0.9781, 0.1468, 0.1061], ["W", 0.4802, 0.8155, 0.0495], ["S", 0.1478, 0.4816, 0.9921], ["S", 0.1458, 0.4813, 0.1075], ["W", 0.4805, 0.3157, 0.0504], ["S", 0.1474, 0.9824, 0.9921], ["S", 0.1464, 0.982, 0.1076], ["W", 0.6468, 0.6486, 0.0498], ["S", 0.3146, 0.3165, 0.9936], ["S", 0.3125, 0.3148, 0.1081], ["W", 0.8127, 0.9815, 0.049], ["S", 0.4796, 0.648, 0.9922], ["S", 0.4808, 0.65, 0.1077], ["W", 0.6464, 0.1488, 0.0496], ["S", 0.3136, 0.8153, 0.9919], ["S", 0.3139, 0.8152, 0.1075], ["W", 0.8136, 0.4822, 0.0497], ["S", 0.4795, 0.1495, 0.9921], ["S", 0.48, 0.1486, 0.1077], ["W", 0.9807, 0.8152, 0.0495], ["S", 0.6463, 0.4814, 0.9924], ["S", 0.6476, 0.4828, 0.1078], ["W", 0.9796, 0.3151, 0.0495], ["S", 0.6466, 0.9825, 0.9917], ["S", 0.6472, 0.9823, 0.1071], ["O", 0.877, 0.2947, 0.5242], ["O", 0.4677, 0.6424, 0.5028], ["O", 0.4383, 0.4142, 0.7979], ["O", 0.1395, 0.324, 0.4908], ["O", 0.8054, 0.9357, 0.3632], ["Ta", 0.8675, 0.9454, 0.4342], ["Y", 0.1125, 0.2918, 0.4083], ["Ta", 0.4538, 0.3394, 0.4043], ["O", 0.1382, 0.7468, 0.3846], ["O", 0.4642, 0.6962, 0.7633], ["O", 0.6667, 0.8221, 0.4454], ["Ta", 0.2956, 0.2563, 0.8564], ["O", 0.5227, 0.7486, 0.3613], ["O", 0.5093, 0.5213, 0.4238], ["O", 0.6272, 0.1582, 0.8444], ["Ta", 0.6319, 0.3732, 0.6391], ["O", 0.9656, 0.5786, 0.3168], ["O", 0.9391, 0.0172, 0.7624], ["Ta", 0.4773, 0.7461, 0.8356], ["O", 0.0233, 0.6052, 0.6531], ["O", 0.639, 0.104, 0.7298], ["O", 0.6664, 0.9168, 0.8075], ["O", 0.0489, 0.2274, 0.2031], ["Ta", 0.9494, 0.7306, 0.4905], ["O", 0.1651, 0.9601, 0.6442], ["O", 0.4669, 0.2087, 0.6529], ["O", 0.8908, 0.7778, 0.6275], ["O", 0.5039, 0.8708, 0.889], ["O", 0.9155, 0.4915, 0.7798], ["O", 0.5471, 0.0128, 0.6273], ["O", 0.6678, 0.1329, 0.4112], ["O", 0.1707, 0.5983, 0.5063], ["Y", 0.1025, 0.453, 0.8022], ["Ta", 0.8462, 0.055, 0.8095], ["O", 0.5845, 0.0103, 0.5111], ["O", 0.6398, 0.3402, 0.5714], ["O", 0.2966, 0.2965, 0.3703], ["Ta", 0.7064, 0.1199, 0.6671], ["Y", 0.1991, 0.9791, 0.4065], ["Ta", 0.7699, 0.336, 0.8318], ["O", 0.9325, 0.8995, 0.4934], ["Ta", 0.149, 0.6255, 0.4309], ["O", 0.1377, 0.4168, 0.5947], ["O", 0.844, 0.0721, 0.6631], ["O", 0.4267, 0.465, 0.6937], ["O", 0.1631, 0.8503, 0.4773], ["O", 0.2668, 0.8257, 0.5991], ["O", 0.7691, 0.3098, 0.6496], ["O", 0.5879, 0.5201, 0.616], ["O", 0.739, 0.4649, 0.8738], ["O", 0.0221, 0.4488, 0.393], ["O", 0.2683, 0.5371, 0.4154], ["O", 0.0054, 0.7003, 0.5533], ["O", 0.6366, 0.3579, 0.7901], ["O", 0.9137, 0.7748, 0.4143], ["O", 0.8088, 0.0301, 0.2692], ["O", 0.7836, 0.6808, 0.3165], ["Ta", 0.9431, 0.3974, 0.3248], ["Ta", 0.6069, 0.5017, 0.8395], ["O", 0.4629, 0.3822, 0.8898], ["O", 0.7522, 0.281, 0.3143], ["O", 0.5775, 0.6545, 0.8588], ["O", 0.6872, 0.7686, 0.6935], ["O", 0.1138, 0.115, 0.282], ["Ta", 0.8422, 0.5946, 0.7471], ["O", 0.3262, 0.1198, 0.8335], ["O", 0.8657, 0.1132, 0.4539], ["Ta", 0.3579, 0.0009, 0.6351], ["O", 0.9604, 0.5844, 0.4571], ["O", 0.4012, 0.8798, 0.7951], ["Y", 0.3437, 0.8517, 0.5204], ["Ta", 0.5358, 0.6447, 0.6594], ["O", 0.4516, 0.3963, 0.5337], ["Ta", 0.491, 0.2494, 0.5225], ["Ta", 0.727, 0.1601, 0.481], ["O", 0.387, 0.0781, 0.557], ["O", 0.3598, 0.9336, 0.7004], ["O", 0.7432, 0.6369, 0.515], ["O", 0.3025, 0.1794, 0.734], ["Ta", 0.6607, 0.8911, 0.3189], ["Y", 0.4676, 0.1095, 0.7782], ["O", 0.5724, 0.0016, 0.3184], ["O", 0.7497, 0.6411, 0.7944], ["O", 0.6178, 0.755, 0.2661], ["O", 0.983, 0.2376, 0.3401], ["Ta", 0.5886, 0.1592, 0.3561], ["O", 0.3636, 0.7798, 0.4443], ["Y", 0.1498, 0.5078, 0.6667], ["O", 0.061, 0.0679, 0.4127], ["O", 0.182, 0.2932, 0.8104], ["Ta", 0.9503, 0.7266, 0.3483], ["O", 0.6046, 0.3471, 0.369], ["Ta", 0.4729, 0.6843, 0.4291], ["O", 0.9699, 0.7669, 0.7247], ["Y", 0.917, 0.9245, 0.688], ["O", 0.9556, 0.4152, 0.8717], ["O", 0.149, 0.3687, 0.7243], ["O", 0.2926, 0.6032, 0.8437], ["O", 0.6408, 0.2774, 0.4804], ["O", 0.1811, 0.6304, 0.7422], ["O", 0.3801, 0.2063, 0.4588], ["O", 0.3807, 0.683, 0.6705], ["Ta", 0.3613, 0.775, 0.736], ["Ta", 0.5735, 0.5954, 0.5441], ["Ta", 0.0768, 0.4103, 0.5311], ["O", 0.1576, 0.1717, 0.9049], ["O", 0.8981, 0.0255, 0.8751], ["O", 0.0786, 0.9015, 0.3296], ["Ta", 0.0458, 0.7611, 0.6196], ["O", 0.8815, 0.2431, 0.8026], ["Ta", 0.3043, 0.3416, 0.7437], ["O", 0.7189, 0.4969, 0.6948], ["O", 0.0202, 0.382, 0.266], ["O", 0.3985, 0.091, 0.3684], ["Ta", 0.9913, 0.1801, 0.2707], ["O", 0.5627, 0.7192, 0.5933], ["H", 0.6641, 0.7932, 0.235], ["H", 0.7119, 0.6762, 0.2938], ["H", 0.0593, 0.3138, 0.1901], ["H", 0.1065, 0.0326, 0.3003], ["H", 0.8252, 0.9632, 0.8976], ["H", 0.538, 0.9696, 0.8819], ["H", 0.9736, 0.4856, 0.8964], ["H", 0.056, 0.1103, 0.899]]}, "structure_after_r2scan": {"lattice_angstrom": [[10.97, 0.0, 0.0], [-5.485, 9.5, 0.0], [0.0, 0.0, 27.04]], "sites_fractional": [["W", 0.1197, 0.6429, 0.0459], ["S", 0.7856, 0.3093, 0.9876], ["S", 0.7868, 0.3098, 0.1039], ["W", 0.2862, 0.9756, 0.0459], ["S", 0.9531, 0.6424, 0.9876], ["S", 0.9528, 0.6428, 0.1037], ["W", 0.1199, 0.1425, 0.0455], ["S", 0.7858, 0.8088, 0.9874], ["S", 0.7862, 0.8094, 0.1036], ["W", 0.2864, 0.4759, 0.046], ["S", 0.9534, 0.1429, 0.9874], ["S", 0.9521, 0.1414, 0.1026], ["W", 0.4528, 0.8094, 0.0458], ["S", 0.1202, 0.4763, 0.9878], ["S", 0.1189, 0.4754, 0.1038], ["W", 0.4529, 0.3097, 0.0459], ["S", 0.1199, 0.9753, 0.9878], ["S", 0.1193, 0.9758, 0.1038], ["W", 0.6193, 0.6424, 0.0457], ["S", 0.2868, 0.3101, 0.9881], ["S", 0.2858, 0.3088, 0.104], ["W", 0.7862, 0.9758, 0.0454], ["S", 0.4523, 0.6423, 0.9878], ["S", 0.4531, 0.6428, 0.1038], ["W", 0.6197, 0.1434, 0.0461], ["S", 0.2863, 0.8091, 0.9876], ["S", 0.2863, 0.8092, 0.1039], ["W", 0.7862, 0.4761, 0.0457], ["S", 0.4529, 0.1429, 0.9878], ["S", 0.4526, 0.1427, 0.1039], ["W", 0.953, 0.8092, 0.0456], ["S", 0.6193, 0.476, 0.9878], ["S", 0.6197, 0.4762, 0.1039], ["W", 0.9525, 0.3091, 0.0454], ["S", 0.6201, 0.9777, 0.9885], ["S", 0.62, 0.9761, 0.1039], ["O", 0.8793, 0.335, 0.5229], ["O", 0.4664, 0.6199, 0.5082], ["O", 0.4409, 0.3816, 0.7906], ["O", 0.125, 0.332, 0.4862], ["O", 0.8159, 0.9568, 0.378], ["Ta", 0.8729, 0.9617, 0.4462], ["Y", 0.1432, 0.3133, 0.4043], ["Ta", 0.486, 0.3318, 0.4156], ["O", 0.1567, 0.7682, 0.3836], ["O", 0.4389, 0.6528, 0.7684], ["O", 0.6789, 0.8106, 0.4569], ["Ta", 0.2853, 0.2306, 0.8464], ["O", 0.5478, 0.7434, 0.3698], ["O", 0.5218, 0.5119, 0.4307], ["O", 0.6567, 0.138, 0.8392], ["Ta", 0.6456, 0.3618, 0.6403], ["O", 0.9589, 0.5964, 0.3186], ["O", 0.9187, 0.0234, 0.7594], ["Ta", 0.472, 0.7242, 0.8403], ["O", 0.013, 0.5954, 0.6529], ["O", 0.6632, 0.0664, 0.734], ["O", 0.6519, 0.8765, 0.8072], ["O", 0.0155, 0.2239, 0.2053], ["Ta", 0.9584, 0.7329, 0.4912], ["O", 0.1731, 0.9524, 0.6498], ["O", 0.4793, 0.205, 0.6593], ["O", 0.9032, 0.7881, 0.6274], ["O", 0.5065, 0.851, 0.8931], ["O", 0.9267, 0.5088, 0.7818], ["O", 0.5553, 0.0056, 0.6301], ["O", 0.7299, 0.1918, 0.4112], ["O", 0.1898, 0.6159, 0.507], ["Y", 0.1117, 0.4617, 0.7983], ["Ta", 0.8069, 0.0527, 0.8002], ["O", 0.5672, 0.061, 0.5112], ["O", 0.6437, 0.3124, 0.5728], ["O", 0.3193, 0.2775, 0.383], ["Ta", 0.7194, 0.1031, 0.6681], ["Y", 0.2148, 0.0103, 0.4125], ["Ta", 0.7823, 0.3314, 0.8288], ["O", 0.9483, 0.9012, 0.4999], ["Ta", 0.1728, 0.6496, 0.4298], ["O", 0.1408, 0.4248, 0.5917], ["O", 0.8572, 0.0627, 0.6545], ["O", 0.4411, 0.465, 0.6904], ["O", 0.1774, 0.8537, 0.4761], ["O", 0.2737, 0.8118, 0.608], ["O", 0.7761, 0.2933, 0.6547], ["O", 0.6094, 0.5135, 0.6152], ["O", 0.7336, 0.4481, 0.8707], ["O", 0.0544, 0.4806, 0.3883], ["O", 0.2873, 0.5495, 0.4172], ["O", 0.0297, 0.7138, 0.5536], ["O", 0.6434, 0.3309, 0.7859], ["O", 0.9316, 0.7881, 0.418], ["O", 0.8336, 0.0248, 0.2791], ["O", 0.8053, 0.7376, 0.3202], ["Ta", 0.9578, 0.4221, 0.3242], ["Ta", 0.5967, 0.4777, 0.8372], ["O", 0.4488, 0.3407, 0.8829], ["O", 0.7683, 0.2914, 0.3112], ["O", 0.5621, 0.6196, 0.8616], ["O", 0.7101, 0.7669, 0.6958], ["O", 0.1477, 0.1594, 0.2848], ["Ta", 0.8494, 0.6001, 0.7461], ["O", 0.3127, 0.0935, 0.8201], ["O", 0.8342, 0.0968, 0.4748], ["Ta", 0.3661, 0.9956, 0.641], ["O", 0.9823, 0.5931, 0.4565], ["O", 0.4113, 0.8648, 0.7988], ["Y", 0.3391, 0.8562, 0.5244], ["Ta", 0.563, 0.6455, 0.6599], ["O", 0.4595, 0.3813, 0.5391], ["Ta", 0.4845, 0.227, 0.5266], ["Ta", 0.7326, 0.1966, 0.4824], ["O", 0.3715, 0.0642, 0.5677], ["O", 0.3832, 0.9447, 0.7076], ["O", 0.758, 0.6267, 0.5148], ["O", 0.2459, 0.168, 0.7203], ["Ta", 0.681, 0.8886, 0.3262], ["Y", 0.4833, 0.0904, 0.7815], ["O", 0.597, 0.0029, 0.3287], ["O", 0.735, 0.6201, 0.7916], ["O", 0.604, 0.7621, 0.27], ["O", 0.9905, 0.2546, 0.3424], ["Ta", 0.6175, 0.1738, 0.358], ["O", 0.387, 0.7884, 0.4496], ["Y", 0.1729, 0.5346, 0.6611], ["O", 0.0637, 0.0877, 0.4243], ["O", 0.1922, 0.3044, 0.8045], ["Ta", 0.9736, 0.7595, 0.3514], ["O", 0.6196, 0.3565, 0.3674], ["Ta", 0.4881, 0.6807, 0.436], ["O", 0.9802, 0.7756, 0.7268], ["Y", 0.9558, 0.9457, 0.6896], ["O", 0.9659, 0.4131, 0.8684], ["O", 0.1602, 0.3911, 0.7178], ["O", 0.2828, 0.5977, 0.8489], ["O", 0.6283, 0.3071, 0.472], ["O", 0.1944, 0.6466, 0.7367], ["O", 0.3648, 0.1796, 0.4686], ["O", 0.4155, 0.697, 0.6719], ["Ta", 0.3818, 0.7703, 0.7377], ["Ta", 0.5877, 0.5841, 0.5456], ["Ta", 0.0809, 0.4286, 0.5289], ["O", 0.1415, 0.1448, 0.8927], ["O", 0.8809, 0.0477, 0.8648], ["O", 0.1016, 0.9379, 0.3347], ["Ta", 0.0509, 0.7601, 0.6216], ["O", 0.8939, 0.2603, 0.792], ["Ta", 0.2997, 0.3434, 0.7375], ["O", 0.7316, 0.4933, 0.6935], ["O", 0.045, 0.4062, 0.269], ["O", 0.4368, 0.1027, 0.3847], ["Ta", 0.0007, 0.1931, 0.2746], ["O", 0.5899, 0.7162, 0.5931], ["H", 0.6606, 0.7969, 0.2405], ["H", 0.7299, 0.664, 0.3004], ["H", 0.0384, 0.3128, 0.1906], ["H", 0.1374, 0.0747, 0.3023], ["H", 0.8124, 0.9793, 0.8872], ["H", 0.5409, 0.9508, 0.8909], ["H", 0.9877, 0.4837, 0.8934], ["H", 0.0399, 0.1085, 0.8871]]}, "definitions": "The barrier for holes is the channel's valence edge less the insulator's, and that for electrons is the insulator's conduction edge less the channel's. By our own rule, the glass's valence edge passes over one filled level for every 20 anions, which in oxides usually puts it 0.2 to 0.7 eV under the highest, and with nitrogen can put it further. Its conduction edge passes over up to as many empty levels that are spread over fewer than ten atoms.", "run_times": ["r²SCAN and HSE06 on the channel in our DFT code, 2 runs (3 to 12 atoms): 22 to 28 s each on 16 vCPUs (AMD EPYC, Intel Xeon).", "melt, quench and vibrations of the glass with PET-MAD, 6 runs (99 atoms): 1,159 to 2,492 s each on 4 vCPUs (AMD EPYC, Intel Xeon).", "r²SCAN relaxation of the glass in our DFT code, 6 runs (99 atoms): 208 to 518 s each on 16 vCPUs (AMD EPYC, Intel Xeon).", "levels of the glass in our DFT code, once with HSE06 and twice with dielectric-dependent PBE0, 6 runs (99 atoms): 199 to 825 s each on 16 vCPUs (AMD EPYC, Intel Xeon).", "melt and quench of the film with PET-MAD, 16 runs (124 atoms): 1,203 to 2,579 s each on 4 vCPUs (AMD EPYC, Intel Xeon).", "relaxation of the sheet on the film with PET-MAD and D3, 16 runs (160 atoms): 367 to 577 s each on 4 vCPUs (AMD EPYC, Intel Xeon).", "r²SCAN+rVV10 relaxation of the stack in our DFT code, 16 runs (160 atoms): 64 to 126 s each on 16 vCPUs (AMD EPYC, Intel Xeon)."]}